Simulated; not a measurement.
{"formula": "FePuF6", "space_group": "P-1", "property": "magnetic ground state among collinear orders", "method": {"name": "r²SCAN+U (U = 2.5 eV on Fe)", "program": "dft", "known_error": "On oxides and halides with a U in our tests, it told rightly whether a magnet has a net moment or is an antiferromagnet in 158 of 184, missed measured ordered moments by 0.3 μB on average, and gave an order to 10 of 11 that really have none."}, "notes": ["The moments are spins alone, and a site's is that within a sphere whose radius is about 0.4 of its atom's shortest bond.", "A label such as F2 counts that element's sites, in the structure's order.", "The values with spin–orbit coupling rest on a further run, with no atom moved and the spins started along c. All the others leave it out. A small change in an actinide's spin doesn't show that the coupling matters little.", "The polarisation is averaged over about 0.1 eV, and is negative since it favours the spin of the negative moments.", "The crystal's structure is within 0.1 Å of space group R-3.", "A partly filled 5f shell has several states in r²SCAN, and a calculation can end in one that is up to 0.1 eV per atom above the lowest, with another gap and another ranking of the magnetic orders. An order of the 5f electrons can distort a crystal far more here than it really does: in our tests it strained a cubic one by 3.5%.", "The moments on plutonium are the spins alone, without the orbital moment, which opposes the spin and is usually as large or larger. The real moments on plutonium, and their order, may be quite different, or they may vanish.", "The fillings of the 5f orbitals in these states weren't compared, so some of the difference between them may not be a coupling of the spins.", "The ground state's two gaps alone don't show whether spin–orbit coupling has inverted the bands."], "caution": "Some of these results are doubtful; see the notes after them.", "values": {"magnetic_order": "ferrimagnetic", "kind_of_order_is_decided_in_this_method": false, "net_moment_μB_per_formula_unit": 0.0, "site_moments_μB": {"Fe": 3.72, "Pu": -3.8, "F2": 0.05, "F3": 0.05, "F1": 0.04}, "spin_polarisation_at_fermi_level_percent": -100, "whole_band_gap_of_the_insulating_spin_eV": 4.41, "with_spin_orbit": {"sizes_of_spin_moments_μB": {"Fe": 3.66, "Pu": 3.59}, "net_spin_moment_μB_per_formula_unit": 0.15}, "without_it_on_the_same_k_points": {"sizes_of_spin_moments_μB": {"Fe": 3.72, "Pu": 3.8}, "net_spin_moment_μB_per_formula_unit": 0.0}, "list_of_orders": [{"order": "the ground state's order (spins opposed in all of the Fe–Pu pairs at 3.95 Å and all at 3.98 Å)", "energy_meV_per_magnetic_atom": -42}, {"order": "spins opposed in all of the Fe–Pu pairs at 3.95 Å and half at 3.98 Å", "energy_meV_per_magnetic_atom": -41}, {"order": "spins opposed in all of the Fe–Pu pairs at 3.95 Å and none at 3.98 Å", "energy_meV_per_magnetic_atom": -35}, {"order": "spins opposed in none of the Fe–Pu pairs at 3.95 Å and all at 3.98 Å", "energy_meV_per_magnetic_atom": -30}, {"order": "parallel spins", "energy_meV_per_magnetic_atom": 0}]}, "structure": {"cell": {"a": 5.237, "b": 5.24, "c": 5.944, "alpha": 63.92, "beta": 64.47, "gamma": 60.18}, "sites": [["Fe", "1a", 0, 0, 0], ["Pu", "1h", 0.5, 0.5, 0.5], ["F", "2i", 0.1013, 0.3759, 0.7557], ["F", "2i", 0.2439, 0.9041, 0.2331], ["F", "2i", 0.3649, 0.7615, 0.7684]], "relaxed_in": "r²SCAN+U (U = 2.5 eV on Fe)", "starting_structure": "a calculated one from the Alexandria database"}, "ground_state": {"method": "r²SCAN+U", "program": "dft", "energy_above_hull_meV_per_atom": 74}, "notes_on_the_results": {"notes": ["By their coarse meshes of k-points, the list's energies can be several meV off.", "The crystal's relaxation moved far from the starting structure.", "The crystal's relaxation began in space group C2/m with 8 atoms in the primitive cell, and didn't keep that symmetry.", "The magnetic order is undecided, since the lowest states are too close to rank with confidence. One of them has opposed spins and no net moment, and the values are for another. Spins are opposed in all of the Fe–Pu pairs at 3.95 Å and in all at 3.98 Å. The pairs that F bridges at over 140° are Fe–F–Pu at 3.98 Å (140 to 142°), all opposed.", "This is the lowest state found from 33 collinear starts. The list's distances and energies, per Fe or Pu atom, are from rougher runs with fewer k-points, on one structure close to the final one. With the two compared states relaxed and with the full k-points, this state lies 39 meV per Fe or Pu atom below parallel spins. The list leaves out further states, from −26 up.", "Parallel spins gain 21 meV per Fe or Pu atom by a distortion that changes the crystal's symmetry, to which an opposed order led, and the comparison allows for that. Much of that gain may come from another filling of the f orbitals, and not from the atoms' moves.", "The electrons with a U may settle in several states, and this is the lowest that a search found in this cell. The orbitals with a U have less symmetry than the starting structure, and the atoms were free to follow.", "It is a half-metal, with its gap in the spin of the positive moments. r²SCAN puts the filled 5f levels of plutonium too high and the empty ones too low, which can close a gap, and then makes its magnetic order and spin polarisation unreliable.", "The crystal comes out as a metal with its U, which suits insulators: a U favours moments, and an order of charges or orbitals that would open a gap can be missed."]}}